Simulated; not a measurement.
{"title": "SF₄ replacing CH₃ on (*O)Si(CH₃)₃, on α-cristobalite SiO₂(101) with 2.4 OSiMe₃ and 2.4 OH per nm²", "sort": "exchange of an end group", "process": "chemical etching, by neutral molecules or atoms in a vacuum, with no ions, light or solvent", "equation": "(*O)Si(CH₃)₃ + SF₄(g) → (*O)SiF(CH₃)₂ + CH₃(SF₃)(g)", "notation": "A star marks an atom that is bound to the rest of the solid, a dot a dangling bond, and (g) one molecule or atom in the gas.", "surface": "α-cristobalite SiO₂(101) with 2.4 OSiMe₃ and 2.4 OH per nm².", "molecules": ["SF₄, sulfur tetrafluoride"], "series": [{"series": "A molecule breaks one of a surface atom's bonds (the proton's relay: none; the surface: α-cristobalite SiO₂(101) with 2.4 OSiMe₃ and 2.4 OH per nm²; the site: 1; the bond: to CH₃; the atom's end groups: (CH₃)₃; the atom's bonds to the solid: 1)", "what_changes": "the etchant", "here": "SF₄"}], "method": {"slab": "The slab was cut from the bulk crystal, with two sheets of tetrahedra. Its lowest layers are held at the bulk's places, and their cut bonds are capped with H. Its top was annealed with the learned potential PET-MAD-S 1.6, and r²SCAN+rVV10 then chose among several forms. SiMe₃ took the place of H in half of the silanols. For this record DFT relaxed all but the 40 held atoms of the slab's 160 (Si₃₆C₁₂H₄₈O₆₄), in a periodic cell of 12.86 by 12.86 Å at 99° (1.63 nm²) that is 27.5 Å high.", "dft": "Plane-wave PAW DFT, with a cutoff of 570 eV (around which the plane waves fade out), the Γ point alone, Gaussian smearing of 0.01 eV and a dipole correction. Each gas is one molecule in a box, at the same cutoff. Structures were converged on r²SCAN+rVV10's own forces, to 0.03 eV/Å unless a doubt says otherwise, by our optimiser, in which a learned potential only chooses the next point. Each energy is then a single point with a search for lower electronic states, magnetic ones included. The values in HSE06-D3(BJ), rev-vdW-DF2, RPBE and ωB97M-V are such single points on r²SCAN+rVV10's structures, and not those methods' own minima or saddles. RPBE has no dispersion term, so can put a state that dispersion binds, as it does a large adsorbed molecule, far too high. The values on a finer k-mesh are single points on the same structures.", "search": "Paths were searched with the potential PET-MAD (PET-MAD-S 1.6, learned from r²SCAN without spin), with D3(BJ) added. From 6 choices of reacting atoms it relaxed 112 poses with the bonds half made, tried to climb from 21 of them to saddles, and drove the bonds from 10 other starts, and found 17 paths, repeats included. 5 of the lowest paths were then tried in DFT. The record gives one that runs downhill from the gas if there is one, and otherwise the lowest, preferring those without side reactions. Each saddle has a negative curvature in DFT, and was followed down on both sides. A lower path, or another reaction altogether, may exist. Any barrier between the gas and the path's start wasn't searched for in DFT. Beside those counts, a second search from 40 new starts, with another learned potential, offered DFT no further path. The lowest product was also sought by a second search, from new starts.", "clusters": "A value “on a cluster” is the slab's in ωB97M-V, plus the named method's less ωB97M-V's on C3H10F4OSSi, which is cut from each structure around the reacting atoms, with H on its 1 cut bonds. A gas is its own cluster. Those runs are the DFT code's, all-electron and scalar-relativistic, with the functionals in x2c-TZVPPall with added diffuse functions, and with no counterpoise correction. CCSD(T) is on restricted Hartree–Fock orbitals, with a frozen core and frozen natural orbitals, in x2c-TZVPPall, and MP2 adds the step to x2c-QZVPPall with diffuse functions, without extrapolating. Whatever the cluster leaves out, such as most of a molecule's binding by dispersion, stays the hybrid's. As a test of the cut, the change from r²SCAN+rVV10 to ωB97M-V in the barrier differs by 0.03 eV between cluster and slab, or 1% of that value. The lowest product has a cluster of its own, around its reacting atoms and any other changed bonds, which is cut from the surface before the step too. No test of that cut is given.", "zero_point_terms": "They are harmonic, from the vibrations of 19 atoms at and around the reacting bonds, with all the others held.", "warnings": "The optimiser's points go through the program's interface for dynamics, which can warn of a trajectory's energy whenever the search jumps to an unrelated structure. A real change of electronic state at a given structure shows against its single point, and is then listed as a doubt."}, "known_errors": ["Where 17 saddles from the same search were set against experiments, mostly for small molecules on silicon and metals, r²SCAN+rVV10's energy from the gas was off by 0.38 eV on average (70% of their mean size), and too low in 16. Against seven measured activation energies of eliminations from silanes, halodisilanes and germanes in the gas, r²SCAN+rVV10 with zero-point terms was off by 0.18 eV on average (8%), and missed our mark on the changes between like reactions (0.28 eV off, or about 100% of their mean size). On those molecules ωB97M-V (7%) and CCSD(T) (5%) met our marks. The highest step of one atom's removal didn't predict the measured activation energies of eight whole etches of Si and SiO₂, and missed our mark. Three of those, all by halogens or their atoms, had a stage for which no path to a stable product was found, and the other five were off by 0.8 eV on average (about 80%).", "In a random 44 steps with a whole barrier, a harder search from another seed moved that by a mean 0.04 eV (3%), and lowered no highest saddle by over 0.05 eV, but in two it found only a barrier 0.3 or 0.5 eV (5 or 48%) higher. Of eight with a partial or stray path, it lowered one by 1.05 eV (75% of those barriers' mean). Of 11 with no barrier, it gave a saddle in one. ", "Energies are electronic ones, extrapolated to no smearing, with no zero-point, thermal or entropy terms and no spin–orbit coupling. They hold for this slab and coverage, and the slab's size wasn't varied for this case."], "doubts": ["Some of these results are doubtful; see the notes after them."], "reacting_bonds": {"mechanism_searched": "The reacting Si atom gains F, and the C atom from which it parts gains SF₃.", "site_and_mechanism": "directly", "bonds_to_form": ["Si134–F164", "C135–S161"], "bonds_to_break": ["F164–S161", "Si134–C135"]}, "outcome": "One saddle was found on the path.", "values": [{"quantity": "barrier", "definition": "The energy of the saddle less that of the path's start.", "eV": {"r²SCAN+rVV10": 2.12, "CCSD(T) on a cluster": 2.45, "HSE06-D3(BJ)": 2.28, "rev-vdW-DF2": 1.98, "RPBE": 2.11, "ωB97M-V": 2.33, "r²SCAN+rVV10 on a finer k-mesh": 2.12}, "agreement": "The slab's 4 methods with dispersion span 0.35 eV, or 17% of r²SCAN+rVV10's value.", "zero_point_term_to_add_eV": {"r²SCAN+rVV10": -0.02}}, {"quantity": "saddle's energy from the gas", "definition": "The energy of the saddle less that of the reactants apart. It's negative where the saddle lies below the gas's level.", "eV": {"r²SCAN+rVV10": 1.78, "CCSD(T) on a cluster": 2.11, "HSE06-D3(BJ)": 2.02, "rev-vdW-DF2": 1.75, "RPBE": 2.62, "ωB97M-V": 2.0, "r²SCAN+rVV10 on a finer k-mesh": 1.78}, "agreement": "The slab's 4 methods with dispersion agree on the sign, and span 0.27 eV, or 15% of r²SCAN+rVV10's value. RPBE, without dispersion, has the same sign as r²SCAN+rVV10.", "zero_point_term_to_add_eV": {"r²SCAN+rVV10": 0.01}}, {"quantity": "reverse barrier", "definition": "The energy of the saddle less that of the path's end.", "eV": {"r²SCAN+rVV10": 4.32, "CCSD(T) on a cluster": 4.75, "HSE06-D3(BJ)": 4.5, "rev-vdW-DF2": 4.16, "RPBE": 4.25, "ωB97M-V": 4.55, "r²SCAN+rVV10 on a finer k-mesh": 4.32}, "agreement": "The slab's 4 methods with dispersion span 0.39 eV, or 9% of r²SCAN+rVV10's value.", "zero_point_term_to_add_eV": {"r²SCAN+rVV10": -0.04}}, {"quantity": "largest rise", "definition": "Each method's own largest rise from one state to a later one, between the reactants and the products, among the states that it calculated. In r²SCAN+rVV10 it's from the path's start to the saddle.", "eV": {"r²SCAN+rVV10": 2.12, "CCSD(T) on a cluster": 2.45, "HSE06-D3(BJ)": 2.28, "rev-vdW-DF2": 1.98, "RPBE": 2.62, "ωB97M-V": 2.33, "r²SCAN+rVV10 on a finer k-mesh": 2.12}, "agreement": "The slab's 4 methods with dispersion span 0.35 eV, or 17% of r²SCAN+rVV10's value.", "zero_point_term_to_add_eV": {"r²SCAN+rVV10": -0.02}}, {"quantity": "adsorption energy"}, {"quantity": "reaction energy", "definition": "The energy of the products apart less that of the reactants apart. It's negative where the step releases energy. The surface after was relaxed from this path's end, and may not be in its lowest form.", "eV": {"r²SCAN+rVV10": -1.94, "CCSD(T) on a cluster": -2.03, "HSE06-D3(BJ)": -1.89, "rev-vdW-DF2": -1.9, "RPBE": -1.95, "ωB97M-V": -1.93, "r²SCAN+rVV10 on a finer k-mesh": -1.94}, "agreement": "The slab's 4 methods with dispersion agree on the sign, and span 0.05 eV, or 3% of r²SCAN+rVV10's value. RPBE, without dispersion, has the same sign as r²SCAN+rVV10.", "zero_point_term_to_add_eV": {"r²SCAN+rVV10": 0.02}}, {"quantity": "reaction energy to the lowest product found", "definition": "The same equation's energy, to the lowest product of a separate search over sites and conformers, which a learned potential proposed and DFT relaxed. No path to that product was calculated. This case's series take this value. Its route or site: directly. In it Si134 is bonded to F162, O133, C135 and C143; F162 is bonded to Si134.", "eV": {"r²SCAN+rVV10": -2.17, "CCSD(T) on a cluster": -2.23, "HSE06-D3(BJ)": -2.14, "rev-vdW-DF2": -2.18, "RPBE": -2.41, "ωB97M-V": -2.13, "r²SCAN+rVV10 on a finer k-mesh": -2.17}, "agreement": "The slab's 4 methods with dispersion agree on the sign, and span 0.05 eV, or 2% of r²SCAN+rVV10's value. RPBE, without dispersion, has the same sign as r²SCAN+rVV10."}, {"quantity": "reaction energy before anything leaves", "definition": "The energy of the path's end less that of the reactants apart.", "eV": {"r²SCAN+rVV10": -2.55, "CCSD(T) on a cluster": -2.64, "HSE06-D3(BJ)": -2.48, "rev-vdW-DF2": -2.41, "RPBE": -1.63, "ωB97M-V": -2.55, "r²SCAN+rVV10 on a finer k-mesh": -2.55}, "agreement": "The slab's 4 methods with dispersion agree on the sign, and span 0.14 eV, or 5% of r²SCAN+rVV10's value. RPBE, without dispersion, has the same sign as r²SCAN+rVV10.", "zero_point_term_to_add_eV": {"r²SCAN+rVV10": 0.04}}, {"quantity": "desorption energy of what leaves", "definition": "The energy of the products apart less that of the path's end. It includes the surface's relaxation afterwards, and no barrier to it was searched for. In r²SCAN+rVV10 its surface after the step lies 0.22 eV above the lowest product found, so a better way to the gas may need up to that much less.", "eV": {"r²SCAN+rVV10": 0.6, "CCSD(T) on a cluster": 0.61, "HSE06-D3(BJ)": 0.59, "rev-vdW-DF2": 0.51, "RPBE": -0.32, "ωB97M-V": 0.62, "r²SCAN+rVV10 on a finer k-mesh": 0.6}, "agreement": "The slab's 4 methods with dispersion agree on the sign, and span 0.11 eV, or 18% of r²SCAN+rVV10's value. RPBE, without dispersion, has the opposite sign to r²SCAN+rVV10.", "zero_point_term_to_add_eV": {"r²SCAN+rVV10": -0.03}}], "states": {"about": "All of these are r²SCAN+rVV10's, unless a key names another method. An atom's number is its place in the cell, and a bonded neighbour is any atom within about 1.3 times the sum of the covalent radii, which at a saddle can be a mere contact. Energies count from the surface before the step, with any arriving gas far away. An imaginary wavenumber is from DFT's curvature along a direction that the optimiser's model gave, so its size is a lower limit. Stiff vibrations are the harmonic ones above 1300 cm⁻¹, of the atoms around the reacting bonds alone. A slab's gap and edges are those of the whole thin slab at its k-points, surface states and underside included, so they aren't the material's own. Where a molecule has no bound empty level, its LUMO is a state of its box. The dipole is the whole cell's, and is positive where its positive end is on top.", "in_order": [{"state": "the surface before the step", "is": "a minimum", "lengths_Å": {"Si134–C135": 1.86}, "bonded_neighbours_Å": {"Si134": "O133 1.66, C139 1.86, C135 1.86, C143 1.86", "C135": "H138 1.09, H137 1.09, H136 1.09, Si134 1.86"}, "bader_charges_e": {"Si134": 3.06, "C135": -0.75}, "gap_eV": {"r²SCAN+rVV10": 5.93, "HSE06-D3(BJ)": 6.74}, "band_edges_from_the_vacuum_eV": {"r²SCAN+rVV10": {"highest_filled": -6.86, "lowest_empty": -0.93}, "HSE06-D3(BJ)": {"highest_filled": -7.51, "lowest_empty": -0.78}}, "dipole_e_Å": 0.44}, {"state": "the arriving gas", "is": "a molecule of SF₄", "lengths_Å": {"F164–S161": 1.66}, "bonded_neighbours_Å": {"S161": "F162 1.56, F163 1.56, F165 1.66, F164 1.66", "F164": "S161 1.66"}, "bader_charges_e": {"S161": 2.69, "F164": -0.66}, "homo_lumo_gap_eV": {"r²SCAN+rVV10": 5.69, "HSE06-D3(BJ)": 7.04}}, {"state": "the path's start", "is": "a minimum", "energy_eV": -0.34, "lengths_Å": {"Si134–F164": 4.05, "C135–S161": 3.34, "F164–S161": 1.67, "Si134–C135": 1.87}, "bonded_neighbours_Å": {"Si134": "O133 1.67, C139 1.85, C143 1.86, C135 1.87", "C135": "H137 1.09, H138 1.09, H136 1.09, Si134 1.87", "S161": "F163 1.56, F162 1.56, F164 1.67, F165 1.68", "F164": "S161 1.67"}, "bader_charges_e": {"Si134": 3.05, "C135": -0.76, "S161": 2.67, "F164": -0.66, "sum over the atoms from the gas": -0.04}, "gap_eV": {"r²SCAN+rVV10": 3.99, "HSE06-D3(BJ)": 5.13}, "dipole_e_Å": 0.35}, {"state": "the saddle", "is": "a saddle", "energy_eV": 1.78, "lengths_Å": {"Si134–F164": 1.85, "C135–S161": 2.24, "F164–S161": 2.13, "Si134–C135": 2.22}, "angles_deg": {"S161–F164–Si134": 95, "C135–Si134–F164": 82, "F164–S161–C135": 76, "Si134–C135–S161": 83}, "imaginary_wavenumber_per_cm": 299, "bonded_neighbours_Å": {"Si134": "O133 1.72, C139 1.85, C143 1.86, C135 2.22, F164 1.85", "C135": "H138 1.08, H137 1.09, H136 1.10, Si134 2.22, S161 2.24", "S161": "F163 1.56, F165 1.60, F162 1.65, F164 2.13, C135 2.24", "F164": "Si134 1.85, S161 2.13"}, "bader_charges_e": {"Si134": 3.04, "C135": -0.54, "S161": 2.35, "F164": -0.79}, "gap_eV": {"r²SCAN+rVV10": 4.25, "HSE06-D3(BJ)": 5.21}, "dipole_e_Å": 0.13}, {"state": "the path's end", "is": "a minimum", "energy_eV": -2.55, "lengths_Å": {"Si134–F164": 1.61, "C135–S161": 1.77, "F164–S161": 3.44, "Si134–C135": 3.92}, "bonded_neighbours_Å": {"Si134": "F164 1.61, O133 1.64, C139 1.84, C143 1.84", "C135": "H136 1.08, H138 1.09, H137 1.09, S161 1.77", "S161": "F162 1.58, F163 1.68, F165 1.78, C135 1.77", "F164": "Si134 1.61"}, "bader_charges_e": {"Si134": 3.17, "C135": -0.11, "S161": 1.83, "F164": -0.88}, "gap_eV": {"r²SCAN+rVV10": 4.74, "HSE06-D3(BJ)": 5.89}, "dipole_e_Å": 0.18}, {"state": "the surface after the step", "is": "a minimum", "lengths_Å": {"Si134–F164": 1.6}, "bonded_neighbours_Å": {"Si134": "F164 1.60, O133 1.64, C139 1.84, C143 1.85", "F164": "Si134 1.60"}, "bader_charges_e": {"Si134": 3.17, "F164": -0.88}, "gap_eV": {"r²SCAN+rVV10": 5.86, "HSE06-D3(BJ)": 6.72}, "band_edges_from_the_vacuum_eV": {"r²SCAN+rVV10": {"highest_filled": -6.96, "lowest_empty": -1.1}, "HSE06-D3(BJ)": {"highest_filled": -7.61, "lowest_empty": -0.89}}, "dipole_e_Å": 0.28}, {"state": "the leaving gas", "is": "a molecule of CH₃SF₃", "lengths_Å": {"C135–S161": 1.79}, "stiff_vibrations_per_cm": [1334, 1445, 1446, 3062, 3156, 3199], "bonded_neighbours_Å": {"C135": "H138 1.08, H136 1.09, H137 1.09, S161 1.79", "S161": "F163 1.58, F165 1.71, F162 1.71, C135 1.79"}, "bader_charges_e": {"C135": -0.08, "S161": 1.87}, "homo_lumo_gap_eV": {"r²SCAN+rVV10": 5.46, "HSE06-D3(BJ)": 6.77}}]}, "structures": {"about": "Positions in Å of the reacting groups and the atoms that hold them, with the vacuum along +z. The minima and saddles are r²SCAN+rVV10's. The slab is periodic in its plane, so two bonded atoms may be printed a cell apart."}, "notes_on_the_results": {"doubts": ["The groups are crowded, and this is one of several ways to place them.", "Another proposed path, which might be lower, came to nothing in DFT. The path has a hump, at which no saddle was found."]}, "run_times": ["search for the step's paths with the learned potential PET-MAD and D3(BJ) (165 atoms): 6,845 s on 16 vCPUs (AMD EPYC).", "starts for a second search with the learned potential PET-MAD and D3(BJ) (165 atoms): 572 s on 8 vCPUs (AMD EPYC).", "searches for saddles and their ends with a learned potential, and not DFT (165 atoms): 109 s on one shared H100.", "r²SCAN+rVV10 relaxation, with the learned potential PET-MAD choosing the steps, 10 runs (157 to 165 atoms): 59 to 286 s each on 16 vCPUs (AMD EPYC, Intel Xeon).", "r²SCAN+rVV10 single point, with a search for lower electronic states, 15 runs (157 to 165 atoms): 63 to 418 s each on 16 vCPUs (AMD EPYC, Intel Xeon).", "r²SCAN+rVV10 relaxation of a molecule in the DFT code, with the learned potential PET-MAD choosing the steps, 3 runs (5 to 8 atoms): 26 to 97 s each on 8 vCPUs (AMD EPYC, Intel Xeon).", "r²SCAN+rVV10 single point of a molecule in the DFT code, with a search for lower electronic states, 5 runs (5 to 8 atoms): 24 to 45 s each on 8 vCPUs (AMD EPYC, Intel Xeon).", "r²SCAN+rVV10 search for saddles and their ends in the DFT code, with the learned potential PET-MAD choosing the steps (165 atoms): 7,523 s on 16 vCPUs (AMD EPYC).", "search for the lowest product with the learned potential PET-MAD and D3(BJ) (165 atoms): 532 s on 16 vCPUs (Intel Xeon).", "first guesses at the step's saddles with the learned potential PET-MAD and D3(BJ) (165 atoms): 450 s on 16 vCPUs (Intel Xeon).", "relaxations with a learned potential, and not DFT (157 atoms): 21 s on one shared H100.", "checks of the proposed structures with the learned potential PET-MAD and D3(BJ) (165 atoms): 111 s on 8 vCPUs (Intel Xeon).", "rev-vdW-DF2 single point, with a search for lower electronic states, 2 runs (157 to 160 atoms): 44 to 80 s each on 16 vCPUs (AMD EPYC).", "RPBE single point, with a search for lower electronic states, 2 runs (157 to 160 atoms): 41 to 84 s each on 16 vCPUs (AMD EPYC, Intel Xeon).", "HSE06-D3(BJ) single point, with a search for lower electronic states (157 atoms): 395 s on 16 vCPUs (Intel Xeon).", "ωB97M-V single point, with a search for lower electronic states (157 atoms): 4,689 s on 16 vCPUs (Intel Xeon).", "rev-vdW-DF2 single point of a molecule in the DFT code, with a search for lower electronic states, 2 runs (5 to 8 atoms): 17 to 29 s each on 8 vCPUs (AMD EPYC).", "RPBE single point of a molecule in the DFT code, with a search for lower electronic states, 2 runs (5 to 8 atoms): 8 to 18 s each on 8 vCPUs (AMD EPYC).", "HSE06-D3(BJ) single point of a molecule in the DFT code, with a search for lower electronic states, 2 runs (5 to 8 atoms): 17 to 38 s each on 8 vCPUs (AMD EPYC).", "ωB97M-V single point of a molecule in the DFT code, with a search for lower electronic states, 2 runs (5 to 8 atoms): 55 to 83 s each on 8 vCPUs (AMD EPYC, Intel Xeon).", "HSE06-D3(BJ) single point, with a search for lower electronic states (160 atoms): 18 s on one H100.", "ωB97M-V single point, with a search for lower electronic states (160 atoms): 34 s on one H100.", "rev-vdW-DF2 single points on 4 structures in the DFT code, with a search for lower electronic states (165 atoms): 340 s on 16 vCPUs (AMD EPYC).", "RPBE single points on 4 structures in the DFT code, with a search for lower electronic states (165 atoms): 154 s on 16 vCPUs (AMD EPYC).", "HSE06-D3(BJ) single points on 4 structures in the DFT code, with a search for lower electronic states (165 atoms): 85 s on one H200.", "ωB97M-V single points on 4 structures in the DFT code, with a search for lower electronic states (165 atoms): 135 s on one H200.", "r²SCAN+rVV10 single points on 4 structures in the DFT code, with a search for lower electronic states (165 atoms): 743 s on 16 vCPUs (AMD EPYC).", "r²SCAN+rVV10 force constants by finite differences in the DFT code, 5 runs (157 to 165 atoms): 876 to 2,717 s each on 16 vCPUs (AMD EPYC, Intel Xeon).", "r²SCAN+rVV10 force constants by finite differences in the DFT code, 2 runs (5 to 8 atoms): 89 to 224 s each on 8 vCPUs (AMD EPYC, Intel Xeon).", "single points of a molecule or a capped cluster in HSE06-D3(BJ), ωB97M-V, r²SCAN+rVV10, in a triple-zeta basis, in the DFT code, 8 runs (5 to 20 atoms): 4 to 20 s each on 8 vCPUs (AMD EPYC, AMD EPYC 9755, Intel Xeon).", "CCSD(T) of a molecule or a capped cluster in a triple-zeta basis, with MP2 in a quadruple-zeta one, in the DFT code, 5 runs (5 to 15 atoms): 11 to 112 s each on 8 vCPUs (AMD EPYC, AMD EPYC 9755, Intel Xeon).", "CCSD(T) of a molecule or a capped cluster in a triple-zeta basis, with MP2 in a quadruple-zeta one, in the DFT code, 3 runs (20 atoms): 48 to 68 s each on 32 vCPUs (AMD EPYC, Intel Xeon)."]}